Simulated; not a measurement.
{"formula": "RbGaH3", "space_group": "Imm2", "property": "Bader charges", "method": {"name": "r²SCAN, with Bader's analysis of the density", "program": "our DFT code", "known_error": "In our tests on over 100 crystals, our DFT code's and VASP's mean charges of an element differed by 0.01 e in the median, and by about 0.3 e at most, in perchlorates, where our DFT code's match a calculation with all the electrons."}, "notes": ["A Bader charge is not an oxidation state: in a salt it's usually smaller, and in an alloy it also counts how the atoms share the space.", "Our own script averages the atoms' charges, and gives any maximum of the density on a bond between two like atoms of a non-metal or metalloid to those atoms.", "The remaining notes are on the crystal's structure and ground state.", "The gap in r²SCAN is typically 20 to 30% too narrow, by our tests."], "structure": {"cell": {"a": 7.318, "b": 10.829, "c": 4.985}, "sites": [["Rb", "4d", 0, 0.1847, 0], ["Ga", "4c", 0.3316, 0, 0.4113], ["H", "4c", 0.2566, 0, 0.1079], ["H", "8e", 0.2309, 0.1192, 0.5391]], "relaxed_in": "r²SCAN", "starting_structure": "a calculated one from the Alexandria database"}, "values": {"mean_charges_e": {"Rb": 0.84, "Ga": 0.69, "H": -0.51}, "mean_basin_volumes_Å3": {"Rb": 30.1, "Ga": 20.8, "H": 14.1}}, "ground_state": {"method": "r²SCAN", "program": "our DFT code", "energy_above_hull_meV_per_atom": 33, "magnetic_order": "none"}, "notes_on_the_results": {"notes": ["The basins leave out 6% of the cell, where the density is under 0.001 electrons per bohr³."]}, "run_times": {"this_property": ["Our DFT code, r²SCAN single point with Bader charges (10 atoms, 192 k-points): 17 s on 4 vCPUs (Intel Xeon)."]}}